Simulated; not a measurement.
{"formula": "TiO2", "space_group": "P4_2/mnm", "property": "a first look at the mean thermal expansion and, from orthorhombic up, each axis's", "method": {"name": "quasi-harmonic phonons in a learned potential, starting from the crystal as relaxed in r²SCAN", "program": "the learned potential PET-MAD", "settings": {"potential": "PET-MAD"}, "in_general": "The potential, not DFT, relaxes the crystal, whose phonons are calculated with it pulled and pushed. Grüneisen's relation gives the expansion, at the volume of 0 K. A potential's phonons can change erratically with strain. Which axis expands most is often wrong. The potential gives the forces and stresses. Our own scripts relax the crystal and take its compliance and force constants by finite differences, phonopy interpolates those, and the scripts sum over the modes."}, "caution": "Some of these results are doubtful; see the notes after them.", "values": {"mean_linear_thermal_expansion_at_300_K_by_a_learned_potential_in_10⁻⁶/K": null, "mean_linear_thermal_expansion_from_300_to_1000_K_by_a_learned_potential_in_10⁻⁶/K": null, "mean_Grüneisen_parameter_at_300_K_by_a_learned_potential": null, "thermal_pressure_coefficient_at_300_K_by_a_learned_potential_in_MPa/K": null, "Reuss_bulk_modulus_at_300_K_by_a_learned_potential_in_GPa": null, "heat_capacity_at_constant_pressure_at_300_K_by_a_learned_potential_in_J/(K·mol_of_atoms)": null, "thermal_expansion_along_a_at_300_K_by_a_learned_potential_in_10⁻⁶/K": null, "thermal_expansion_along_b_at_300_K_by_a_learned_potential_in_10⁻⁶/K": null, "thermal_expansion_along_c_at_300_K_by_a_learned_potential_in_10⁻⁶/K": null}, "structure": {"cell": {"a": 4.597, "c": 2.953}, "sites": [["Ti", "2a", 0, 0, 0], ["O", "4f", 0.3046, 0.3046, 0]], "relaxed_in": "r²SCAN", "starting_structure": "a measured one from the Crystallography Open Database"}, "notes_on_the_results": {"notes": ["Thermal expansion, quasi-harmonic to first order, in the learned potential PET-MAD, which learned r²SCAN: not settled, since on a structure that the potential relaxed and DFT didn't, the crystal's phonons, averaged over its pulls and pushes, have an imaginary mode of 113i cm⁻¹ at q = (0.04, 0.04, 0.38), which has 100% of its kinetic energy on Ti. It may be unstable, or turn so under a slight strain, but a potential can also invent such a mode. Here q is in the reciprocal axes of the conventional cell."]}, "run_times": {"this_calculation": ["The learned potential PET-MAD, relaxation (6 atoms): 11 s on 4 vCPUs (AMD EPYC).", "The learned potential PET-MAD, relaxation, and quasi-harmonic phonons in supercells (6-atom unit cell): 88 s on 4 vCPUs (AMD EPYC).", "Together these used 6.6 vCPU-minutes."]}}